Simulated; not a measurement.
{"formula": "CaSiO3", "space_group": "Imma", "property": "large polarons", "method": {"name": "r²SCAN, by Fröhlich's model and Feynman's solution of it, from the band masses, the Born charges and the vibrations at Γ", "program": "dft", "known_error": "In our tests on six simple semiconductors and halides, the electrons' coupling lay within 20% of the value that follows from measurements in five (listed by Devreese, arXiv:cond-mat/0004497) and was half of it in CuCl (whose measured phonon we took from memory), and holes, edges of d or f bands and compounds of Pb, Bi or Po weren't tested."}, "notes": ["Masses are in electron masses, at the polar phonons' energy from each band edge, and α is the Fröhlich coupling. The model leaves out short-range forces, which can trap a carrier whatever its α.", "The remaining notes are on the crystal's structure and ground state.", "The gap in r²SCAN is typically 20 to 30% too narrow, by our tests."], "caution": "Some of these results are doubtful; see the notes after them.", "structure": {"cell": {"a": 5.051, "b": 7.124, "c": 5.062}, "sites": [["Ca", "4e", 0, 0.25, 0.5005], ["Si", "4a", 0, 0, 0], ["O", "4e", 0, 0.25, 0.0295], ["O", "8g", 0.25, 0.515, 0.25]], "relaxed_in": "r²SCAN", "starting_structure": "a guess, made by putting other elements into a known structure and scaling its cell"}, "values": {"electron_frohlich_coupling": 1.8, "electron_polaron_binding_meV": 176, "electron_polaron_mass_m_e": 0.62, "hole_frohlich_coupling": 3.4, "hole_polaron_binding_meV": 340, "hole_polaron_mass_m_e": null, "mean_longitudinal_polar_phonon_meV": 95}, "ground_state": {"method": "r²SCAN", "program": "dft", "energy_above_hull_meV_per_atom": 194, "magnetic_order": "none"}, "notes_on_the_results": {"notes": ["ε∞ is 3.55 and ε₀ is 18.6, and 1/ε∞ − 1/ε₀, as a mean over directions, is 0.228. The longitudinal polar modes that screen most lie between 80 and 111 meV.", "Electrons, at Γ: the conductivity mass is 0.44, and α uses ⟨√m⟩² = 0.43. Summed over the polar modes, α is 1.80, and with a mean phonon of 95 meV the length √(ħ/2mω) is 9.6 Å. The polaron is bound by 176 meV, and its mass is 0.62.", "Holes, at Γ: the conductivity mass is 1.4, and α uses ⟨√m⟩² = 1.5. Summed over the polar modes, α is 3.40, and with a mean phonon of 95 meV the length √(ħ/2mω) is 5.1 Å. The polaron is bound by 340 meV, and its mass is 4.0. With the band's anisotropy, the coupling adds to the polaron's mass, to first order, as α = 4.46 would in a round band. By direction and band, the masses run from about 0.65 to 15 or more, so one mass stands for them only roughly. So heavy a carrier, with so short a length, may really be a small polaron, which this model doesn't describe. Many carriers would lie further from the edge than the band was followed, so the conductivity mass and the polaron's mass are rough. The band is no ellipsoid, and by a rough estimate its warping could change the polaron's mass by over a fifth. So the polaron's mass counts as no value.", "Each band within 0.12 eV of an edge is calculated out to 0.4 Å⁻¹ from it, and interpolated smoothly between the calculated directions. The conductivity mass is from the carriers' mean squared speed in those bands, by Boltzmann's weights. Their kT is set to two fifths of the phonons' energy, so that a parabolic band's current would be carried at that energy.", "For the coupling and the range of masses, a band is taken as a parabola in each direction, which understates α and the polaron's mass where it flattens further out. Where it doesn't reach the phonons' energy, the parabola is fitted where it comes nearest to that, and is rough. In the coupling, a split-off band counts by its Boltzmann factor at 300 K, or is left out if it's over 0.04 eV away and flat in some direction. A polaron's mass is the conductivity mass times the factor that Feynman's whole solution gives for the ellipsoid that best fits its band.", "The lowest vibration at Γ, at 24 cm⁻¹, is too near zero to tell whether the crystal would distort.", "The remaining notes are on the crystal's structure and ground state.", "The crystal's relaxation began in space group Pnma with 20 atoms in the primitive cell, and ended within 0.03 Å of the higher symmetry of space group Imma.", "The crystal lies 194 meV per atom above another structure of this formula, a measured one (COD 9005777) in space group P-1."]}, "run_times": {"this_property": ["r²SCAN DFPT Γ-point phonons, permittivity and Born charges with their ground state (10 atoms, 5×5×5 k-mesh): 51 s on 16 vCPUs (AMD EPYC).", "r²SCAN single point with band energies, 2 runs (10 atoms, 5×5×5 k-mesh): 3 s (bands at 56 k-points) and 14 s (bands at 169 k-points) on 4 vCPUs.", "Together these used 15 vCPU-minutes."]}}